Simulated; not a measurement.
{"material": "amorphous Zn₅₆Si₂₄In₁₂Ga₈ oxide", "nominal_atomic_percent": {"Ga": 3.42, "In": 5.13, "O": 57.26, "Si": 10.26, "Zn": 23.93}, "how_its_cells_were_made": "The learned potential PET-MAD-S 1.6 cooled 6 melts of about 99 atoms (starting temperature 3300 to 4000 K) at 73 to 88 K/ps, with its pressure corrected to DFT's, to 45% of their starting temperature, and then to 300 K in a few ps. VASP, in r²SCAN+rVV10 without spin, then relaxed each glass's atoms and volume at 0 K. Springs kept the hot anions from pairing. So fast a quench leaves more disorder than a real glass has, and the composition may really crystallise or unmix.", "cell": "Number 4 of 6. One cell's values scatter about the glass's.", "atoms_in_the_cell": {"Ga": 3, "In": 5, "O": 58, "Si": 11, "Zn": 24}, "structure": {"method": "A learned potential's quench, last relaxed in r²SCAN+rVV10 by our DFT code.", "cubic_cell_side_angstrom": 10.854, "positions_angstrom": {"Ga": [[6.92, 6.71, 7.39], [2.66, 8.51, 9.51], [3.36, 5.33, 9.7]], "In": [[6.76, 2.17, 2.8], [7.5, 1.58, 10.5], [2.63, 6.04, 1.48], [6.43, 5.0, 4.44], [3.59, 3.26, 3.23]], "O": [[2.44, 10.59, 1.48], [6.66, 8.91, 5.23], [7.55, 3.14, 1.1], [8.71, 0.32, 0.73], [8.98, 1.34, 8.77], [5.41, 2.56, 7.1], [6.24, 8.12, 10.74], [8.85, 7.79, 10.58], [2.2, 1.59, 3.57], [8.93, 9.54, 7.95], [4.24, 8.13, 5.35], [5.52, 3.93, 2.75], [9.83, 2.35, 5.82], [7.35, 0.35, 3.63], [5.9, 0.83, 1.1], [6.03, 3.08, 9.76], [2.9, 7.18, 3.3], [7.71, 3.33, 4.42], [9.58, 9.35, 5.34], [2.85, 6.81, 8.76], [2.26, 6.3, 6.12], [7.29, 5.9, 0.79], [5.72, 8.16, 7.63], [5.44, 6.63, 3.46], [4.33, 5.42, 0.39], [5.0, 10.44, 6.54], [7.84, 0.52, 6.54], [5.1, 1.8, 4.54], [0.77, 3.5, 8.5], [1.78, 4.84, 10.62], [1.95, 4.6, 2.85], [2.42, 7.9, 0.58], [9.84, 2.49, 3.15], [3.38, 2.18, 1.38], [2.62, 9.41, 7.81], [10.51, 9.7, 2.2], [0.05, 8.09, 7.33], [5.88, 5.64, 6.33], [1.69, 9.6, 4.85], [10.79, 5.87, 9.04], [3.08, 1.6, 6.35], [0.76, 1.77, 1.33], [8.5, 7.2, 6.64], [10.08, 5.34, 2.16], [4.75, 9.07, 2.8], [7.27, 6.19, 9.07], [8.13, 6.2, 3.76], [0.43, 0.54, 6.9], [4.04, 4.27, 8.39], [10.22, 3.85, 10.81], [7.69, 8.77, 2.32], [4.0, 9.75, 10.14], [0.8, 9.13, 9.82], [10.04, 4.65, 4.7], [3.99, 1.6, 9.11], [3.92, 3.92, 5.28], [10.82, 7.0, 4.06], [6.83, 0.0, 9.06]], "Si": [[8.11, 0.15, 8.07], [9.35, 3.17, 4.54], [9.42, 8.49, 6.76], [0.41, 4.44, 9.74], [9.71, 5.87, 3.65], [2.15, 1.25, 1.96], [7.38, 7.04, 10.43], [4.35, 2.43, 5.84], [5.43, 8.93, 6.21], [4.35, 7.79, 3.72], [4.9, 2.87, 8.63]], "Zn": [[0.7, 10.0, 8.07], [1.01, 9.38, 0.91], [8.78, 4.62, 0.91], [3.95, 5.41, 6.64], [4.27, 0.97, 0.06], [1.81, 0.6, 5.28], [1.64, 5.93, 4.34], [2.34, 8.38, 6.14], [0.28, 8.91, 3.85], [3.84, 9.18, 1.16], [6.35, 0.46, 5.34], [5.9, 4.3, 0.67], [10.53, 2.2, 7.76], [10.37, 7.68, 9.46], [9.98, 0.9, 1.98], [6.36, 10.16, 2.14], [3.59, 0.25, 7.75], [5.73, 9.29, 9.33], [9.66, 0.45, 5.77], [1.1, 6.27, 7.61], [8.93, 9.31, 0.93], [6.98, 7.04, 2.35], [0.29, 3.61, 1.91], [8.1, 9.33, 4.08]]}}, "density": {"method": "The volume that VASP's r²SCAN+rVV10 gave after the learned potential's quench.", "known_error": "It was 4% from the measured density (root mean square) in 45 oxide glasses and dense films.", "g_per_cm3": 4.66}, "thermal_conductivity": {"method": "Calculated by the harmonic theory of Allen and Feldman, in r²SCAN+rVV10 without spin, by our plane-wave PAW DFT code. That relaxed the cell's atoms again at its volume, to 0.003 eV/Å, and found its force constants by perturbation theory, at 500 eV and Γ. They were interpolated to 4×4×4 wavevectors, with the long-ranged forces of the Born charges. A mode's diffusivity sums its couplings to the others by the heat flux, and we gave that sum's delta function a Gaussian's standard deviation of 1.1 meV, which is four spacings of the lower half of the modes. The modes have Bose–Einstein statistics, and the structure is frozen at every temperature. Anharmonicity, the long free paths of sound waves, any electrons' heat and a film's interfaces are left out.", "known_error": "It usually reads low, and it failed its check on films. For about 55 bulk oxide glasses at room temperature, it gave a median 0.8 of the measured value, and 0.65 to 1.1 for eight in ten. About a quarter of those were measured as diffusivities, which we multiplied by our own heat capacities. For 19 oxide and nitride films the median was 0.8 too, but that range was 0.5 to 1.6, and it predicted the changes between one laboratory's films no better than assuming none. In–Zn and In–Ga–Zn oxides read 0.45 to 0.75, and no oxide of Hf or Zr could be checked. Other temperatures are nearly unchecked, and the cold values can be much lower still, as Si₃N₄'s was at 100 K.", "at_300_k_w_per_m_k": 0.629, "along_x_y_and_z_at_300_k_w_per_m_k": [0.553, 0.632, 0.702], "by_temperature_w_per_m_k": {"100 K": 0.386, "150 K": 0.488, "200 K": 0.553, "250 K": 0.598, "300 K": 0.629, "400 K": 0.669, "500 K": 0.693, "600 K": 0.708}}, "dielectric_response": {"method": "Perturbation theory in r²SCAN+rVV10 by our DFT code, on a shifted 2×2×2 mesh, with the ions' part from the harmonic modes at Γ. One soft mode can dominate that part in a cell.", "known_error": "These weren't themselves checked against measurements. In 356 oxide cells both constants were a median 2% above those of a method in VASP, whose static constant erred by about 25% against measured oxides. That one was 1.6 to 1.8 times too high for five of nine films with much La or Zr, and only 0.4 to 0.6 of the four highest measured constants, those of Nb₂O₅, SrTa₂O₆, LaLuO₃ and a bismuth borate.", "electronic_dielectric_constant": 3.31, "static_dielectric_constant": 9.49, "mean_born_charges_e": {"Ga": 2.81, "In": 3.15, "O": -1.87, "Si": 3.14, "Zn": 2.08}}, "run_times": ["r²SCAN+rVV10 relaxation, perturbation theory with a field and Allen–Feldman sums in our DFT code (101 atoms): 550 s on 16 vCPUs (AMD EPYC)."]}